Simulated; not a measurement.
{"formula": "C22H18Cu4I4N4S2", "space_group": "P-1", "property": "band gap", "method": {"name": "HSE06, without phonons or spin–orbit coupling, but for the values that name the coupling", "program": "dft", "known_error": "In our tests on 80 compounds of Cu or Ag, HSE06 missed the measured gap by 0.35 eV on average, and was usually too narrow."}, "notes": ["HSE06's band edges were sought on its k-mesh, at points where the ground state's bands lie at or near their edges, and where its own levels pointed to a narrower gap. So a place that symmetry doesn't fix is usually taken from those bands, and is only rough.", "The change that spin–orbit coupling makes to the gap is from HSE06 made self-consistent with it.", "Coordinates of k are in the reciprocal axes of the conventional cell.", "The remaining notes are on the crystal's structure and ground state.", "r²SCAN binds monovalent Cu in halides too weakly against divalent Cu and the metal, by 0.3 to 0.5 eV for each Cu atom in our tests against measurement. So it makes the real CuCl, CuBr and CuI unstable, and halides with less Cu too stable."], "structure": {"cell": {"a": 7.487, "b": 8.33, "c": 11.498, "alpha": 94.72, "beta": 103.22, "gamma": 92.93}, "sites": [["N", "2i", 0.1047, 0.3233, 0.1758], ["N", "2i", 0.3898, 0.482, 0.2207], ["H", "2i", 0.0572, 0.6482, 0.7023], ["H", "2i", 0.0519, 0.2078, 0.5886], ["H", "2i", 0.0973, 0.0484, 0.4056], ["H", "2i", 0.1577, 0.559, 0.4343], ["H", "2i", 0.3046, 0.394, 0.7114], ["H", "2i", 0.3523, 0.7418, 0.5279], ["H", "2i", 0.398, 0.0734, 0.3516], ["H", "2i", 0.3906, 0.601, 0.9045], ["H", "2i", 0.4411, 0.6525, 0.0623], ["Cu", "2i", 0.0345, 0.8806, 0.9146], ["Cu", "2i", 0.3546, 0.0414, 0.0329], ["C", "2i", 0.071, 0.3935, 0.2773], ["C", "2i", 0.1818, 0.2201, 0.5622], ["C", "2i", 0.1914, 0.5085, 0.3531], ["C", "2i", 0.2079, 0.1294, 0.461], ["C", "2i", 0.2631, 0.3797, 0.1513], ["C", "2i", 0.323, 0.325, 0.6315], ["C", "2i", 0.3589, 0.5476, 0.3243], ["C", "2i", 0.3764, 0.1444, 0.4297], ["C", "2i", 0.4824, 0.7502, 0.5017], ["C", "2i", 0.4869, 0.5875, 0.9892], ["C", "2i", 0.493, 0.3415, 0.6003], ["S", "2i", 0.2962, 0.3049, 0.0103], ["I", "2i", 0.1623, 0.8682, 0.1458], ["I", "2i", 0.3167, 0.9276, 0.8078]], "relaxed_in": "r²SCAN+rVV10", "starting_structure": "a measured one from the Crystallography Open Database"}, "values": {"band_gap_eV": 2.16, "gap_type": "indirect", "valence_top_at": "zone-boundary point k = (0, 0.5, −0.5)", "conduction_bottom_at": "zone-boundary point k = (0.5, 0, 0)", "least_direct_gap_eV": 2.24, "least_direct_gap_at": "near k = (0, 0.27, −0.27)", "band_gap_with_spin_orbit_eV": 2.08, "least_direct_gap_with_spin_orbit_eV": 2.16}, "ground_state": {"method": "r²SCAN+rVV10", "program": "dft", "energy_above_hull_meV_per_atom": 238, "band_gap_eV": 1.23, "band_gap_with_spin_orbit_eV": 1.18, "magnetic_order": "none"}, "run_times": {"this_property": ["HSE06 single point with band energies (54 atoms, 18 k-points, bands at 7 k-points): 49 s on 32 vCPUs (AMD EPYC).", "HSE06 single point with band energies (54 atoms, 6 k-points, bands at 2 k-points): 31 s on 16 vCPUs (AMD EPYC).", "HSE06+SOC single point with band energies (54 atoms, 6 k-points, bands at 2 k-points): 2.3 min on 32 vCPUs (AMD EPYC).", "Together these used 1.8 vCPU-hours."]}}